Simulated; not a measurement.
{"material": "amorphous Ga₂₅As₁₃Sb₇Se₅₅", "family": "selector and phase-change alloys", "design": {"base": "Se", "second": "Sb", "second_percent": 7, "third": "Ga", "third_percent": 25, "fourth": "As", "fourth_percent": 13}, "nominal_atomic_percent": {"As": 13.0, "Ga": 25.0, "Sb": 7.0, "Se": 55.0}, "method": "One cell of this glass, which learned potentials quenched from the melt and DFT then relaxed. One cell's values scatter about the glass's. The melts were cooled under a load, which was chosen to bring six trial glasses near their measured densities. So fast a quench leaves more disorder than a real glass has, and the composition may really crystallise or unmix. VASP then calculated the cells in r²SCAN+rVV10 at one k-point, without spin. A cell counts as relaxed if no force is over 0.15 eV/Å. A learned potential proposes how the ions follow a strain or a field, and directions in which it slides are pinned. That can leave one cell's modulus a fifth too high. The moduli are Voigt's averages, an upper bound. Neighbours are counted within 0.4 Å of the sum of their covalent radii but not across four-membered rings, and their means are over the atoms. The mean bond length averages each kind of bond's median. The formation energy is from the elements' crystals and molecules, whose runs had their own cutoff and k-meshes, with no correction. The electrons' responses are plain r²SCAN's. The spectrum is of independent electrons on a finer mesh, with the empty bands raised by HSE06's shift. Tauc's line is fitted where α is 100,000 to 400,000 per cm. The index is at 1550 nm, from that spectrum alone. The index leaves out the defects' absorption, below the Tauc gap or under 0.25 eV in r²SCAN. A nearly gapless cell's index can be a fifth from the others'.", "check_against_measurements": {"summary": "Against measurements on chalcogenide films and glasses, this method's mean error, and its root-mean-square error in a change, were: density 3% low and 4% (32 cases, and 1 with no value); Young's modulus 14% low and 20% (32 cases); index 7% high and 11% (18 cases); dielectric constant κ 4% high and 24% (8 cases, and 2 with no value); Tauc gap 22% low and 29% (27 cases). Over amorphous materials of all sorts, they were 1% high and 2% for 50 bond lengths, and 1% high and 13% for 53 coordination numbers. Between like materials the Tauc gap did no better than predicting no change. There were too few cases to judge dielectric constant κ. No formation energy or thermal conductivity was compared.", "properties": {"density": {"bar": "met", "least_change_taken_as_resolved": "10%"}, "Young's modulus": {"bar": "missed, with an error in a change of 20%, against a bar of 13% and 44% for predicting no change", "least_change_taken_as_resolved": "22%"}, "refractive index": {"bar": "missed, with an error in a change of 11%, against a bar of 3.5% and 22% for predicting no change", "least_change_taken_as_resolved": "13%"}, "mean bond length": {"bar": "missed, with an error in a change of 2.7% among films, against a bar of 2% and 22% for predicting no change", "least_change_taken_as_resolved": "4%"}, "mean coordination number": {"bar": "missed, with an error in a change of 13% (15% among films), against a bar of 10% and 69% for predicting no change", "least_change_taken_as_resolved": "17%"}}, "failed": {"Tauc gap, between like materials": "an error in a change of 29%, against a bar of 9% and 24% for predicting no change"}}, "atoms_in_the_cell": {"As": 13, "Ga": 26, "Sb": 7, "Se": 56}, "density_g_per_cm3": 4.924, "youngs_modulus_gpa": 28.716, "mean_coordination": 2.941, "mean_bond_length_angstrom": 2.474, "formation_energy_ev_per_atom": -0.39, "refractive_index": 2.964, "tauc_gap_ev": 1.224, "bulk_modulus_gpa": 20.679, "shear_modulus_gpa": 11.319, "hse06_gap_between_levels_at_gamma_ev": 0.595, "failures": ["It gave no response to a field. Its ε∞ was very uneven or far too large, as a level in the gap can make it, and is left out."], "structure_from_the_learned_potential": {"cubic_cell_side_angstrom": 13.963, "positions_angstrom": {"As": [[13.167, 1.129, 1.193], [4.915, 5.392, 11.749], [5.801, 0.228, 11.306], [7.209, 11.463, 8.288], [11.066, 3.523, 4.687], [8.569, 4.291, 6.183], [7.8, 9.376, 3.647], [5.06, 3.208, 10.607], [10.972, 1.596, 6.292], [6.937, 4.847, 13.251], [2.714, 2.432, 10.238], [10.894, 7.143, 8.903], [9.472, 10.555, 8.112]], "Ga": [[4.664, 9.93, 6.542], [5.131, 8.416, 0.349], [10.78, 12.597, 1.431], [13.466, 8.56, 10.872], [4.884, 11.789, 3.943], [10.598, 0.807, 12.885], [5.239, 4.11, 4.337], [13.085, 8.313, 3.372], [3.81, 5.476, 1.221], [3.693, 5.515, 7.396], [1.773, 12.763, 8.962], [2.238, 12.548, 5.492], [13.331, 5.372, 2.821], [3.108, 2.056, 6.447], [10.662, 11.592, 4.991], [1.977, 8.834, 8.29], [11.757, 8.915, 0.082], [2.133, 0.838, 12.151], [10.934, 7.46, 5.39], [3.061, 9.832, 11.77], [13.011, 1.051, 10.128], [7.37, 1.392, 12.794], [9.371, 1.605, 9.645], [7.173, 2.44, 6.971], [1.543, 8.961, 0.323], [8.298, 9.882, 13.864]], "Sb": [[6.305, 11.538, 10.885], [11.454, 6.298, 13.625], [0.465, 3.861, 9.176], [7.311, 6.337, 7.392], [9.73, 9.307, 10.81], [9.187, 2.274, 3.152], [3.33, 0.31, 2.36]], "Se": [[6.143, 9.26, 8.266], [10.148, 10.212, 1.436], [13.198, 3.122, 3.605], [13.839, 5.681, 0.485], [11.495, 2.566, 0.286], [8.74, 0.938, 5.378], [7.658, 4.43, 3.851], [11.934, 6.011, 7.013], [5.433, 9.413, 4.216], [6.317, 2.836, 0.415], [0.582, 13.266, 11.003], [2.527, 9.126, 6.016], [4.129, 13.814, 13.021], [13.645, 9.302, 8.683], [13.571, 9.764, 1.511], [0.493, 12.293, 7.042], [8.963, 5.925, 9.538], [10.894, 13.865, 10.558], [5.118, 8.584, 11.947], [10.711, 12.391, 7.316], [8.281, 11.524, 4.452], [3.419, 0.775, 8.599], [12.164, 9.601, 5.234], [5.322, 1.957, 5.464], [1.975, 4.11, 6.531], [0.734, 6.798, 4.15], [3.039, 6.883, 9.204], [6.374, 10.302, 1.172], [2.465, 11.071, 13.674], [11.988, 10.214, 11.925], [1.277, 1.884, 0.172], [13.791, 1.68, 7.939], [10.435, 3.092, 8.118], [6.164, 6.262, 1.133], [4.993, 6.211, 5.485], [3.182, 7.847, 1.723], [9.024, 2.776, 11.723], [3.453, 3.757, 2.815], [2.53, 11.716, 3.182], [11.655, 13.229, 3.546], [7.419, 0.741, 8.631], [8.828, 13.75, 0.267], [8.676, 7.799, 12.808], [5.527, 4.108, 8.455], [3.067, 4.71, 13.05], [13.199, 3.06, 11.336], [8.714, 11.448, 11.999], [3.176, 10.813, 9.532], [1.926, 0.87, 4.682], [11.16, 6.717, 3.014], [1.475, 7.919, 12.072], [5.82, 13.581, 2.758], [8.693, 8.151, 5.903], [12.498, 13.125, 13.77], [4.568, 12.403, 6.32], [12.285, 6.419, 10.91]]}}, "structure_relaxed_by_dft": {"cubic_cell_side_angstrom": 13.957, "positions_angstrom": {"As": [[13.134, 1.124, 1.29], [5.035, 5.313, 11.805], [5.795, 0.261, 11.491], [7.144, 11.396, 8.19], [10.989, 3.492, 4.591], [8.579, 4.213, 6.164], [7.638, 9.499, 3.308], [5.139, 3.11, 10.648], [10.938, 1.568, 6.255], [7.049, 4.8, 13.321], [2.722, 2.522, 10.276], [11.015, 7.133, 8.845], [9.295, 10.396, 7.995]], "Ga": [[4.597, 9.919, 6.491], [5.152, 8.41, 0.346], [10.851, 12.497, 1.515], [13.494, 8.551, 10.875], [4.746, 11.861, 3.905], [10.79, 0.473, 12.934], [5.24, 4.084, 4.358], [13.12, 8.242, 3.339], [3.85, 5.46, 1.25], [3.747, 5.561, 7.413], [1.739, 12.829, 8.996], [2.148, 12.619, 5.537], [13.335, 5.299, 2.729], [3.097, 2.095, 6.53], [10.62, 11.479, 4.937], [2.006, 8.821, 8.281], [11.79, 8.887, 0.026], [2.078, 0.977, 12.186], [10.966, 7.402, 5.383], [3.038, 9.912, 11.74], [12.996, 1.084, 10.169], [7.49, 1.398, 12.93], [9.292, 1.675, 9.69], [7.037, 2.554, 7.141], [1.587, 9.005, 0.319], [8.355, 9.93, 13.763]], "Sb": [[6.231, 11.544, 10.858], [11.435, 6.259, 13.602], [0.445, 3.94, 9.24], [7.404, 6.388, 7.266], [9.711, 9.117, 10.707], [9.066, 2.145, 3.159], [3.237, 0.487, 2.416]], "Se": [[6.055, 9.213, 8.237], [10.156, 10.134, 1.407], [13.141, 3.035, 3.508], [13.842, 5.663, 0.393], [11.408, 2.419, 0.228], [8.74, 0.852, 5.408], [7.634, 4.364, 3.796], [12.007, 5.925, 6.968], [5.332, 9.486, 4.115], [6.376, 2.836, 0.544], [0.581, 13.304, 11.06], [2.462, 9.089, 5.983], [4.07, 0.0, 13.129], [13.674, 9.262, 8.675], [13.581, 9.73, 1.491], [0.424, 12.32, 7.109], [9.011, 6.055, 9.478], [10.858, 13.892, 10.531], [5.223, 8.786, 11.92], [10.605, 12.228, 7.26], [8.288, 11.595, 4.185], [3.408, 0.809, 8.679], [12.196, 9.537, 5.205], [5.301, 1.955, 5.54], [1.993, 4.167, 6.62], [0.798, 6.701, 4.035], [3.163, 6.948, 9.233], [6.426, 10.362, 1.143], [2.58, 11.1, 13.718], [11.954, 10.182, 11.89], [1.227, 1.958, 0.284], [13.794, 1.764, 7.995], [10.389, 3.097, 8.105], [6.19, 6.281, 1.166], [5.014, 6.221, 5.467], [3.204, 7.847, 1.718], [8.886, 2.92, 11.706], [3.408, 3.766, 2.863], [2.379, 11.852, 3.193], [11.755, 13.118, 3.604], [7.363, 0.749, 8.672], [8.874, 13.576, 0.234], [8.633, 7.802, 12.744], [5.632, 4.202, 8.571], [3.147, 4.657, 13.069], [13.229, 3.069, 11.418], [8.67, 11.399, 11.832], [3.182, 10.886, 9.513], [1.856, 0.968, 4.788], [11.186, 6.646, 2.985], [1.541, 7.952, 12.068], [5.734, 13.612, 2.699], [8.732, 8.146, 5.809], [12.588, 12.964, 13.832], [4.505, 12.4, 6.31], [12.338, 6.383, 10.928]]}}, "run_times": ["melt and quench on a learned NEP in LAMMPS, and an anneal on PET-MAD-S 1.6, 6 runs (98 to 102 atoms): 1,111 to 1,185 s each on 4 vCPUs (AMD EPYC).", "r²SCAN+rVV10 relaxation in VASP, 6 runs (98 to 102 atoms): 462 to 1,043 s each on 16 vCPUs (AMD EPYC, Intel Xeon).", "r²SCAN response to a field in VASP, with no result: 143 s on 16 vCPUs (AMD EPYC).", "r²SCAN+rVV10 elastic constants in VASP, 6 runs (98 to 102 atoms): 813 to 1,466 s each on 16 vCPUs (AMD EPYC, Intel Xeon).", "HSE06 levels in VASP, 4 runs (98 to 102 atoms): 184 to 199 s each on 16 vCPUs (AMD EPYC).", "r²SCAN optical spectrum in VASP, 4 runs (98 to 102 atoms): 494 to 749 s each on 16 vCPUs (AMD EPYC).", "r²SCAN response to a field in VASP, 3 runs (98 to 102 atoms): 1,745 to 3,174 s each on 16 vCPUs (AMD EPYC).", "r²SCAN+rVV10 force constants in VASP, 3 runs (98 to 102 atoms): 468 to 591 s each on 16 vCPUs (AMD EPYC, Intel Xeon)."]}